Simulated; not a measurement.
{"formula": "Cu2MoO4", "space_group": "Fddd", "property": "point defect", "of": {"defect": "Ta on Mo's site"}, "method": {"name": "DD-RSH-CAM supercell at one k-point, with the atoms held where r²SCAN left them after a search in PBEsol, and corrected for its size", "program": "VASP 6.6.1, with our DFT code for the band gap and the permittivities, and pydefect 0.10.1 for the correction", "known_error": "Four deep acceptors' levels were 0.4 to 1.2 eV deeper than measured."}, "notes": ["Charges from +1 to −1 were calculated, in a supercell of 70 atoms whose images lie 9.9 Å apart. There, at one mean-value k-point, away from Γ, VASP relaxed nine defect structures with PBEsol, and then, with r²SCAN, the best at each charge that the defect held. A relaxation stops, often at its first step in the second functional, once it is predicted to gain under 4 meV more in the first or 8 meV in the second, and that gain is counted. One that runs out of steps may have up to 50 meV left. The size correction (after Kumagai and Oba) uses a static permittivity of 7.4 to 9.7 by axis.", "Where Ta has a partly filled d or f shell, its levels are less sure, since its structures and spins come from semilocal functionals, and a hybrid too can misplace such a shell.", "Only the nearest neighbours are listed, so longer bonds may be left out.", "The remaining notes are on the crystal's structure and ground state.", "r²SCAN binds monovalent Cu in oxides too weakly against divalent Cu and the metal, by about 0.1 eV for each Cu atom in our test against measurement. So it makes Cu₂O unstable against CuO and Cu, though the real one is stable.", "r²SCAN puts Cu's and Ag's filled d levels too high, so such a compound's gap is typically 0.8 to 1.5 eV too narrow, and can close."], "caution": "Some of these results are doubtful; see the notes after them.", "values": {"host_band_gap_eV": 3.54, "stable_charges": [0, -1], "transition_levels": [{"charges": "0/-1", "above_valence_band_eV": 2.01, "below_conduction_band_eV": 1.53}]}, "structure": {"origin_choice": 2, "cell": {"a": 8.917, "b": 9.26, "c": 9.949}, "sites": [["Cu", "16g", 0.125, 0.125, 0.4927], ["Mo", "8a", 0.125, 0.125, 0.125], ["O", "32h", -0.0133, 0.267, 0.4833]], "relaxed_in": "r²SCAN", "starting_structure": "a calculated one from the Open Quantum Materials Database"}, "ground_state": {"method": "r²SCAN", "program": "our DFT code", "energy_above_hull_meV_per_atom": 52, "magnetic_order": "none"}, "notes_on_the_results": {"notes": ["VASP then ran DD-RSH-CAM on three of the defect's structures and on the perfect cell, with the atoms held. Those are the states that were stable in r²SCAN or might become so, with any other spin that lay lowest in PBEsol but that neither of the two could hold, and the hybrid hasn't tested any other charge. The valence-band top is the perfect cell's highest level, moved by r²SCAN's step from its k-point to the true top, and the gap of 3.5 eV is DD-RSH-CAM's by our DFT code. DD-RSH-CAM's share of exact exchange falls from 100% at short range to 18% at long range, which is the inverse of the crystal's electronic permittivity, and is half way between at 0.4 Å. Where a band edge is made of d levels whose shell isn't full, DD-RSH-CAM's gap can be far too wide: by 1 to 3 eV in the monoxides from MnO to NiO (Liu et al., 2020, J. Phys.: Condens. Matter 32, 015502). In our tests it is 0.7 eV too wide in TiO₂, whose shell is empty, and in LiCoO₂, whose cobalt has no moment, it is 6.5 eV where HSE06 gives 4.2. In our tests DD-RSH-CAM gives Cu₂O its measured gap, but makes those of CuCl, CuBr and CuI 0.5 to 0.8 eV too wide.", "As the Fermi level rises through the gap, the defect's charge goes from 0 to −1. (0/−1) lies 2.01 eV above the valence-band top and 1.53 eV below the conduction-band bottom. No positive state was found to be stable in the gap.", "Counting from the valence-band top, the study from r²SCAN's energies, in HSE06's gap of 2.5 eV, has (0/−1) at 0.14 eV. That puts (0/−1) 2.40 eV below HSE06's conduction-band bottom.", "At a charge of −1, it has 4 O at 1.85 Å, where Mo had 4 O at 1.78 Å. At a charge of 0, with one unpaired electron and 72% of the atoms' spin on one Cu, it has 4 O at 1.82 to 1.89 Å, where Mo had 4 O at 1.78 Å.", "At a charge of 0, DD-RSH-CAM leaves a force of 2.1 eV/Å, net of any in the perfect cell, on an atom, so that state might gain up to some tenths of an eV by relaxing.", "The remaining notes are on the crystal's structure and ground state.", "The crystal's relaxation moved far from the starting structure."]}, "run_times": {"this_property": ["Our DFT code, r²SCAN DFPT permittivity and Born charges with their ground state (14 atoms, 75 k-points, further k-points of its own for the field's response): 17 s on 16 vCPUs (AMD EPYC).", "Our DFT code, RPA@r²SCAN dielectric matrix at one q-point with its ground state (14 atoms, 4 k-points, 857 empty bands, 150 eV screening cutoff): 24 s on 16 vCPUs (AMD EPYC).", "Our DFT code, DD-RSH-CAM single point (14 atoms, 4×4×4 k-mesh): 60 s on 16 vCPUs (AMD EPYC).", "Our DFT code, DD-RSH-CAM's screened stand-in single point with band energies (14 atoms, 4×4×4 k-mesh, bands at 2 k-points): 87 s on 16 vCPUs (AMD EPYC).", "Our DFT code, r²SCAN single point (14 atoms, 4×4×4 k-mesh): 17 s on 4 vCPUs (Intel Xeon Platinum 8259CL).", "Our DFT code, HSE06 single point with band energies (14 atoms, 4×4×4 k-mesh, bands at 2 k-points): 68 s on 16 vCPUs (AMD EPYC).", "Our DFT code, r²SCAN single point with band energies (14 atoms, 5×5×5 k-mesh, bands at 4 k-points): 36 s on 4 vCPUs (AMD EPYC 7R43).", "Our DFT code, r²SCAN DFPT Γ-point phonons, permittivity and Born charges with their ground state (14 atoms, 75 k-points, further k-points of its own for the field's response): 2.5 min on 4 vCPUs (Intel Xeon 6975P-C).", "pydefect, finite-size charge corrections, 11 runs: 2 to 3 s each on 4 vCPUs, summing to 28 s.", "Its runs, timed or not, include those on the perfect crystal, and the semilocal search for the defect's structures."]}}